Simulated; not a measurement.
{"formula": "Mn2VAl", "space_group": "Fm-3m", "property": "surface energy and work function", "of": {"face": "(1 1 0)", "termination": "Mn2VAl, with Mn2VAl at 2.14 Å beneath it as cut"}, "method": {"name": "r²SCAN on a slab", "program": "dft", "known_error": "In our r²SCAN tests on four faces of Fe and Ni, work functions were 0.25 to 1.0 eV too low, and Fe's mean surface energy matched measurement; other magnets' are untested."}, "notes": ["The slab was started in the crystal's magnetic order, and no other was tried at the face.", "The surface stress is rough: in our test on one face of a metal, it went from 0.8 to 1.9 N/m with the mesh and the thickness.", "The moments are sizes, for each element's outermost atoms, however deep those lie. Each is within a sphere whose radius is about 0.4 of its atom's shortest bond, so a change in that bond at the face changes the value by that alone.", "The cut breaks 15.4 Mn–Al (2.62 Å), 15.4 Mn–Mn (3.03 Å), 15.4 Mn–V (2.62 Å) and 15.4 V–Al (3.03 Å) bonds per nm², for the two new faces together.", "The slab is bare and stoichiometric. A learned potential (PET-OMat) chose its cut and starting positions, from which r²SCAN relaxed it. A reconstruction may have been missed, and no other thickness was tried.", "The remaining notes are on the crystal's structure and ground state.", "r²SCAN can give a metal moments that are too large, or that the real one lacks, and can choose the wrong order.", "r²SCAN's large moments on Mn made several metals' volumes over 5% too large in our tests."], "structure": {"cell": {"a": 6.055}, "sites": [["Mn", "8c", 0.25, 0.25, 0.25], ["V", "4a", 0, 0, 0], ["Al", "4b", 0.5, 0.5, 0.5]], "relaxed_in": "r²SCAN", "starting_structure": "a calculated one from the Materials Project", "slab": {"atoms": 20, "thickness_A": 10.7, "surface_cell": {"a": 4.28, "b": 6.05, "gamma": 90.0}}}, "values": {"surface_energy_J_per_m2": 1.94, "work_function_eV": 4.5, "tensile_surface_stress_averaged_over_directions_N_per_m": 0.1, "outer_atoms_move_out_from_slab_middle_A": {"Mn": 0.01, "V": -0.06, "Al": -0.03}, "moment_within_spheres_of_topmost_atoms_μB": {"Mn": 3.71, "V": 2.19}, "their_moment_within_spheres_in_the_crystal_μB": {"Mn": 3.29, "V": 2.02}}, "ground_state": {"method": "r²SCAN", "program": "dft", "energy_above_hull_meV_per_atom": 0, "magnetic_order": "ferrimagnetic"}, "run_times": {"this_property": ["The learned potential PET-OMat, first guess at the structure, which DFT may not use (4 atoms): 8 s on 4 vCPUs (AMD EPYC).", "The learned potential PET-OMat, screening and relaxations of candidate slabs, 3 runs (at most 96 atoms): from 19 s (1 face) to 63 s (8 faces) on 16 vCPUs (AMD EPYC), summing to 1.9 min.", "r²SCAN relaxation in a fixed cell, 5 runs (spin-polarised, cell with vacuum): from 20 s (12 atoms, 81 k-points, 5 steps) to 2.3 min (24 atoms, 45 k-points, 6 steps) on 16 vCPUs (AMD EPYC), summing to 4.4 min.", "r²SCAN single point, 6 runs (spin-polarised): from 16 s (12 atoms, 169 k-points, cell with vacuum) to 1.8 min (24 atoms, 104 k-points, cell with vacuum) on 16 vCPUs (AMD EPYC), summing to 5.4 min.", "r²SCAN single point, 3 runs (4 atoms, spin-polarised): from 57 s (3,211 k-points) to 1.9 min (3,627 k-points) on 4 vCPUs (AMD EPYC), summing to 3.9 min.", "Together these used 3.4 vCPU-hours.", "These runs were for 5 cuts of its faces together."]}}